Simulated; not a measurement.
{"property": "how strain changes a point defect's energies", "host": "WC-type TaN", "formula": "TaN", "defect": "Ge on a site of Ta", "symbol": "Ge_Ta", "method": "Plane-wave PAW DFT, in a supercell of 96 sites with 5×5×4 k-points, Methfessel–Paxton smearing of 0.2 eV and the defect's own symmetry, at 0 K and without vibrations, dispersion or spin–orbit coupling. It started on that site and was rattled and relaxed, and no other site was searched. PBEsol relaxed the atoms to 0.005 eV/Å without strain, and to 0.01 at each strain of the series. r²SCAN and RPBE each moved the atoms again, without strain. Each method has its own lattice and elastic constants, and its cutoff's middle is 510 eV in PBEsol, 570 eV in r²SCAN and 510 eV in RPBE. Each relaxed cell was searched for lower electronic states of that symmetry. A strained one starts from the unstrained structure and magnetic order, so another form may come lower under strain. Dipoles come from the stress less the perfect supercell's, averaged over the defect's own symmetry.", "known_error": "On about 4×4×4 k-points the main method (PBEsol, or RPBE in Fe, Co and Ni) missed 63 measured volumes of solutes and vacancies in elemental metals by just over 25% of their mean size on average, with every clear sign right, which narrowly fails a mark that was set beforehand. It was worst in iron and for both vacancies that were checked, whose contractions came out about twice the measured ones. No compound was checked. The series' departures from straight lines depend on the k-mesh, and are unsure.", "definitions": "Strain and stress are positive in tension. The conventional cell's a lies along x and its b in the plane of x and y, and tensors are listed as xx, yy, zz, yz, xz and xy. The elastic dipole is minus the formation energy's slope in the strain, with the atoms' chemical potentials fixed. The relaxation volume is that energy's slope in the pressure, where 1 Å³ is 6.24 meV/GPa. It's the crystal's change of volume at a fixed number of sites. An atom's listed neighbours are only its nearest, and may leave out bonds that are over about a tenth longer. Under biaxial strain the crystal is a film on the named plane with a free face, and under uniaxial stress a bar along the named direction with free sides, both by linear elasticity.", "notes": ["In this host the slopes under biaxial strain or uniaxial stress may depend on the k-mesh. In three of eight repeats on a finer k-mesh in non-cubic metals, a single defect's slope under biaxial strain or uniaxial stress moved by 12 to 17%, while its volume held.", "In PBEsol the program doubted the state or energy of the defect (carriers_across_gap)."], "host_crystal": {"space_group": "P-6m2", "a_b_c_Å": {"PBEsol": [2.924, 2.924, 2.871], "r²SCAN": [2.936, 2.936, 2.885], "RPBE": [2.964, 2.964, 2.913]}, "volume_per_atom_Å3": {"PBEsol": 10.63, "r²SCAN": 10.77, "RPBE": 11.08}, "bulk_modulus_GPa": {"PBEsol": 359, "r²SCAN": 356, "RPBE": 319}, "elastic_constants_in_PBEsol_GPa": {"C11": 666, "C12": 216, "C13": 156, "C33": 852, "C44": 254, "C66": 225}}, "structure_in_PBEsol": {"point_group_within_0.04_Å": "-6m2", "in_words": "One Ge has 6 N at 2.35 Å, and lies on a site of Ta, which in the perfect crystal has 6 neighbours at a mean 2.22 Å.", "nearest_atoms_Å": ["Ge 0.00 0.00 0.00", "N 0.00 1.77 -1.54", "N 1.53 -0.88 -1.54", "N -1.53 -0.88 -1.54", "N 0.00 1.77 1.54", "N 1.53 -0.88 1.54", "N -1.53 -0.88 1.54"]}, "Bader_charges_and_volumes_in_PBEsol": "Ge +0.59 e and 12.3 Å³; the perfect host's N -1.57 e and 9.6 Å³; the perfect host's Ta +1.57 e and 11.6 Å³", "elastic_dipole_eV": {"PBEsol": [-0.5, -0.5, 8.5, 0.0, 0.0, 0.0], "r²SCAN": [-0.7, -0.7, 8.8, 0.0, 0.0, 0.0], "RPBE": [0.4, 0.4, 8.9, 0.0, 0.0, 0.0]}, "relaxation_volume_Å3": {"PBEsol": 0.9, "r²SCAN": 0.9, "RPBE": 1.5}, "slopes_of_the_formation_energy": {"meV_per_%_of_biaxial_strain": {"(0 0 1)": {"PBEsol": 41, "r²SCAN": 45, "RPBE": 22}}, "meV_per_%_of_strain_under_uniaxial_stress": {"[1 0 0]": {"PBEsol": 14, "r²SCAN": 16, "RPBE": 8}}}, "agreement_of_the_methods": "Each of the defect's volumes and slopes has 3 methods. Of the 3 that aren't close to zero, they agree on every sign, and their range is a median 51% of the largest size.", "series_in_PBEsol": {"hydrostatic_pressure": {"volume_change_%": [-1.5, 0.0, 1.5], "pressure_GPa": [5.57, 0.0, -5.19], "defect": {"change_in_formation_energy_meV": [27, 0, -37], "mean_distance_from_Ge_to_its_6_nearest_N_Å": [2.329, 2.347, 2.365]}}, "biaxial_strain_on_(0 0 1)": {"strain_%": [-2.0, -1.0, 0.0, 1.0, 2.0], "stress_GPa": [-17.87, -8.59, 0.0, 7.93, 15.24], "volume_change_per_unit_strain": 1.63, "defect": {"change_in_formation_energy_meV": [-138, -55, 0, 26, 21], "mean_distance_from_Ge_to_its_6_nearest_N_Å": [2.316, 2.332, 2.347, 2.363, 2.38]}}, "uniaxial_stress_along_[1 0 0]": {"strain_%": [-1.0, 0.0, 1.0], "stress_GPa": [-6.01, 0.0, 5.63], "volume_change_per_unit_strain": 0.58, "defect": {"change_in_formation_energy_meV": [-9, 0, 20], "mean_distance_from_Ge_to_its_6_nearest_N_Å": [2.342, 2.347, 2.353]}}}, "run_times": ["PBEsol relaxation, in the DFT code (96 atoms): 35 s on 32 vCPUs (Intel Xeon).", "PBEsol relaxation and search for lower states of the perfect supercell, in the DFT code (96 atoms): 102 s on 32 vCPUs (AMD EPYC).", "PBEsol relaxation and search for lower states, in the DFT code (96 atoms): 356 s on 32 vCPUs (Intel Xeon).", "PBEsol relaxations and searches for lower states under strain of the perfect supercell, in the DFT code, 3 runs (96 atoms): 244 to 500 s each on 32 vCPUs (AMD EPYC).", "PBEsol relaxations and searches for lower states under strain, in the DFT code, 3 runs (96 atoms): 605 to 2,235 s each on 32 vCPUs (AMD EPYC, Intel Xeon).", "r²SCAN relaxation and search for lower states of the perfect supercell, in the DFT code (96 atoms): 177 s on 32 vCPUs (AMD EPYC).", "r²SCAN relaxation and search for lower states, in the DFT code (96 atoms): 2,350 s on 32 vCPUs (Intel Xeon).", "RPBE relaxation and search for lower states of the perfect supercell, in the DFT code (96 atoms): 99 s on 32 vCPUs (AMD EPYC).", "RPBE relaxation and search for lower states, in the DFT code (96 atoms): 541 s on 32 vCPUs (AMD EPYC 9755)."]}